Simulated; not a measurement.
{"formula": "CoTiWO6", "space_group": "P-31c", "property": "refractive index and optical absorption", "method": {"name": "r²SCAN+U by independent particles, moved to HSE06's gap, without excitons, local fields, phonons or spin–orbit coupling", "program": "dft", "known_error": "We have no test on magnets, and in our tests on 54 other crystals with direct gaps over 1.2 eV, it missed the refractive index measured below the gap by 3% on average."}, "notes": ["In a magnet one shift for all transitions is crude, and those within an ion's own shell, which colour many such crystals, are missing. If p, d or f levels of W form a band edge, spin–orbit coupling mixes them, which can brighten a weak or forbidden transition, though not one that parity forbids, and can shrink the spread between polarisations.", "Spin–orbit coupling, which is left out, narrows the band gap by an estimated 0.05 eV, and may move the onsets by as much.", "The onsets share the error of HSE06's gap. In our tests on 44 magnetic insulators of 3d metals, HSE06 missed the measured gap, mostly an edge of absorption, by 0.7 eV on average, and was usually too wide.", "The remaining notes are on the crystal's structure and ground state.", "In our tests on oxides, the gap in r²SCAN with a U missed measured ones by 0.5 eV on average, and was about as often too wide as too narrow.", "r²SCAN+U can choose the wrong magnetic order, or give one to a crystal that really has none."], "structure": {"cell": {"a": 5.055, "c": 8.893}, "sites": [["Co", "2b", 0, 0, 0], ["Ti", "2c", "1/3", "2/3", 0.25], ["W", "2d", "2/3", "1/3", 0.25], ["O", "12i", 0.0061, 0.3565, 0.6333]], "relaxed_in": "r²SCAN+U (U = 2.3 eV on Co, 1.4 eV on Ti and 3 eV on W)", "starting_structure": "a calculated one from the Alexandria database"}, "values": {"refractive_index_at_long_wavelengths": 2.35, "electronic_permittivity": 5.53, "refractive_index_at_589_nm": 2.46, "refractive_index_at_589_nm_by_polarisation": {"across c": 2.54, "along c": 2.32}, "birefringence_at_long_wavelengths": 0.193, "birefringence_at_589_nm": 0.218, "abbe_number": 16, "onset_of_direct_absorption_at_1_per_μm_eV": 3.67, "onset_above_band_gap_eV": 0.07, "onset_of_direct_absorption_at_10_per_μm_eV": 3.84, "direct_absorption_at_589_nm_per_μm": 0, "efficiency_of_an_ideal_solar_cell_0.5_μm_thick_by_direct_absorption_percent": 0.7}, "ground_state": {"method": "r²SCAN+U", "program": "dft", "energy_above_hull_meV_per_atom": 79, "magnetic_order": "antiferromagnetic"}, "notes_on_the_results": {"notes": ["Every transition is moved up by 0.73 eV, which makes the least direct gap 3.60 eV, as in HSE06. That is also its band gap.", "The transition across r²SCAN+U's least direct gap, at M, is forbidden or nearly so: its Kane energy 2|p|²/m is under 0.01 eV. The first transition at that point whose mean Kane energy is 1 eV or more lies 1.10 eV higher.", "Some polarisation reaches 1 per μm at 3.65 eV, and at 3.82 eV all of them do, a spread of 0.17 eV. By axis, it is first reached at 3.65 eV across c and 3.82 eV along c.", "Up to 11 eV, the mean ε₂, smoothed by 0.1 eV, has peaks of 7.9 at 4.8 eV, 7.0 at 5.6 eV, 5.1 at 7.6 eV and 4.4 at 9.0 eV."]}, "run_times": {"this_property": ["HSE06 single point with band energies (18 atoms, 48 k-points, bands at 2 k-points, spin-polarised): 45 s on 16 vCPUs (AMD EPYC).", "r²SCAN+U single point with independent-particle optics (18 atoms, 320 k-points, 156 bands, k·p interpolation between the k-points, spin-polarised): 66 s on 16 vCPUs (AMD EPYC).", "r²SCAN+U single point with independent-particle optics (18 atoms, 320 k-points, 1 k-point for the optics, 57 empty bands, spin-polarised): 49 s on 16 vCPUs (AMD EPYC).", "Together these used 43 vCPU-minutes."]}}